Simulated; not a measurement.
{"formula": "Y7ScO12", "space_group": "C2/c", "property": "relaxed structure and formation energy", "method": {"name": "r²SCAN", "program": "dft", "known_error": "On oxides and halides in our tests, it missed measured formation enthalpies by 0.07 eV per atom and volumes by 1% on average. Its competing phases and elements may have used one too. Put on one zero, their energies agreed within 0.13 meV per atom in nine of ten, but about one magnetic run in fifty ended in another state."}, "notes": ["A learned potential took the relaxation's first steps, and DFT finished it. No distortion of lower symmetry was looked for, except any that an order of spins or orbitals brings, so the crystal may be unstable against one.", "The hull is built from a list of measured and predicted phases of these elements, in the same method. Most of those were relaxed by a learned potential and then loosely by DFT, which in a few left the potential's cell as it was.", "In our tests the cohesive energies of 22 transition metals missed by 0.4 eV per atom on average, and a compound carries its elements' errors in proportion.", "A label such as Y1 counts that element's sites, in the structure's order.", "The formation energy is relative to hcp Y (ferromagnetic in r²SCAN, unlike the real metal; the moments lower that metal by about 40 meV per Y atom), hcp Sc (ferromagnetic in r²SCAN, unlike the real metal; the moments lower that metal by about 40 meV per Sc atom) and O₂ molecules.", "Our list of phases has no other structure of this formula, so none was compared.", "The gap in r²SCAN is typically 20 to 30% too narrow, by our tests."], "values": {"formation_energy_eV_per_atom": -3.858, "energy_above_hull_meV_per_atom": 14, "cohesive_energy_eV_per_atom": 7.21, "band_gap_eV": 4.53, "gap_is_direct": true, "least_direct_gap_eV": 4.53, "density_g_per_cm3": 4.91, "volume_Å3_per_atom": 14.53, "magnetic_order": "none", "dimensions_of_bonding": 3, "is_polar": false, "nearest_neighbours_Å": {"Sc–O": 2.15, "Y–O": 2.23}, "neighbours": {"Y1, Y2, Y3, Y4 and Y5": "6 O at 2.23 to 2.33 Å", "Sc": "6 O (2 at 2.15 and 4 at 2.18 Å) [ScO₆ octahedron, angles 81 to 99°]", "O1, O3 and O5": "1 Sc at 2.15 to 2.18 Å and 3 Y at 2.24 to 2.33 Å", "O2, O4 and O6": "4 Y at 2.23 to 2.32 Å"}, "shortest_distances_of_other_pairs_Å": {"Y–Sc": 3.43, "Y–Y": 3.45}, "lowest_mixture_of_other_formulas": [{"formula": "Y2O3", "space_group": "Ia-3", "share_of_atoms": 0.5, "formation_energy_eV_per_atom": -3.871, "structure_is_from": "the Materials Project"}, {"formula": "Y3ScO6", "space_group": "R-3", "share_of_atoms": 0.5, "formation_energy_eV_per_atom": -3.873, "structure_is_by_analogy": true}], "energy_above_that_mixture_meV_per_atom": 14}, "structure": {"cell": {"a": 14.833, "b": 10.518, "c": 10.51, "beta": 134.84}, "sites": [["Y", "4a", 0, 0, 0], ["Y", "4e", 0, 0.2203, 0.25], ["Y", "4e", 0, 0.7117, 0.25], ["Y", "8f", 0.216, 0.2514, 0.7176], ["Y", "8f", 0.2461, 0.4981, 0.5302], ["Sc", "4b", 0, 0.5, 0], ["O", "8f", 0.0903, 0.3738, 0.4571], ["O", "8f", 0.1003, 0.1314, 0.7436], ["O", "8f", 0.1262, 0.364, 0.0338], ["O", "8f", 0.1314, 0.1403, 0.2296], ["O", "8f", 0.1356, 0.41, 0.7628], ["O", "8f", 0.1408, 0.1008, 0.5104]], "relaxed_in": "r²SCAN", "before_relaxation": {"source": "an ordered model of a disordered alloy, made by putting other elements into a structure from the Materials Project or the Crystallography Open Database and relaxing it with the learned potential PET-OMat", "space_group": "C2/c", "cell": {"a": 14.918, "b": 10.563, "c": 10.562, "beta": 134.92}, "sites": [["Y", "4a", 0, 0, 0], ["Y", "4e", 0, 0.2197, 0.25], ["Y", "4e", 0, 0.7122, 0.25], ["Y", "8f", 0.2158, 0.2511, 0.7173], ["Y", "8f", 0.2462, 0.4981, 0.5303], ["Sc", "4b", 0, 0.5, 0], ["O", "8f", 0.0906, 0.3735, 0.4569], ["O", "8f", 0.1003, 0.1311, 0.7435], ["O", "8f", 0.1266, 0.3639, 0.0335], ["O", "8f", 0.1313, 0.1406, 0.2295], ["O", "8f", 0.1358, 0.4093, 0.7632], ["O", "8f", 0.1408, 0.1006, 0.5105]]}}, "notes_on_the_results": {"notes": ["Through its 6 O, each Y shares edges with 4 to 6 Y and 0 to 2 Sc, and corners with 4 to 6 Y (Y–O–Y 121 to 128°) and 0 to 2 Sc. Through its 6 O, Sc shares edges with 6 Y, and corners with 6 Y.", "No moments survive from a start with parallel spins.", "The band gap is direct, at Γ. The valence bands are as high at a point near k = (0.48, 0, −0.07), to within 0.01 eV. Here k is in the reciprocal axes of the conventional cell."]}, "run_times": {"relaxation_and_ground_state": ["The learned potential PET-MAD, first guess at the structure, which DFT may not use (40 atoms): 12 s on 4 vCPUs (Intel Xeon).", "r²SCAN single point (40 atoms, 24 k-points, spin-polarised): 19 s on 16 vCPUs (AMD EPYC).", "r²SCAN single point (40 atoms, 4×4×4 k-mesh): 37 s on 4 vCPUs (Intel Xeon 6975P-C).", "r²SCAN relaxation (40 atoms, 24 k-points, 4 steps): 3 s on one H100 GPU.", "r²SCAN single point with band energies, 2 runs (40 atoms, 24 k-points): 31 s (bands at 68 k-points) and 34 s (bands at 34 k-points) on 16 vCPUs.", "r²SCAN single point with band energies (40 atoms, 24 k-points, bands at 25 k-points): 44 s on 4 vCPUs (Intel Xeon 6975P-C).", "Together these used 29 vCPU-minutes and 3 s of an H100."]}}